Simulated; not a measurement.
{"formula": "Y3Cu4Ge4", "space_group": "Immm", "property": "dilute substitutional solute", "of": {"solute": "Ga"}, "method": {"name": "r²SCAN supercell, relaxed in a fixed cell and corrected for its strain", "program": "dft", "known_error": "In pure non-magnetic metals, plain r²SCAN missed 22 measured heats of solution by 0.13 eV on average and up to 0.5, 32 changes of volume by 0.6 Å³ and up to 3.8, with transition metals' the worst, and 18 bindings with a vacancy by 0.07 eV and up to 0.2, and all three heats at saturation were 0.3 to 0.7 eV too high; no compound was checked."}, "notes": ["One atom of Ga took the place of one of Ge or Cu or Y in a supercell of 55 atoms that repeats every 9.9 Å, and the atoms were relaxed in the fixed cell. Each of five unlike sites was calculated.", "An element's sites are numbered in the order in which the structure lists them."], "structure": {"cell": {"a": 4.184, "b": 6.628, "c": 13.88}, "sites": [["Y", "2a", 0, 0, 0], ["Y", "4j", 0.5, 0, 0.3693], ["Cu", "8l", 0, 0.3119, 0.3314], ["Ge", "4h", 0, 0.1907, 0.5], ["Ge", "4i", 0, 0, 0.2169]], "relaxed_in": "r²SCAN", "starting_structure": "a calculated one from the Materials Project"}, "values": {"replaces": "Ge", "site": ["Ge", "4i", 0, 0, 0.2169], "heat_of_solution_from_its_element_eV": -0.35, "chemical_potential_of_the_replaced_atom_for_that_heat_from_its_element_eV": -0.69, "replaces_at_saturation": "Cu", "heat_of_solution_at_saturation_eV": 0.1, "change_of_volume_Å3_per_solute_atom": 0.7}, "ground_state": {"method": "r²SCAN", "program": "dft", "energy_above_hull_meV_per_atom": 0, "magnetic_order": "none"}, "notes_on_the_results": {"notes": ["Its heat of solution on Ge2 is −0.35 eV, counted from α-Ga (space group Cmce), so dissolving it gives off heat. That is for the growth of the host that favours the solute most, with a chemical potential, counted from the element at 0 K, of −0.69 eV for Ge, in equilibrium with elemental Cu and solid YCuGe (structure by analogy). The heat would be −0.17 eV on Ge1, −0.03 eV on Cu, 1.90 eV on Y2 and 2.00 eV on Y1, in the growth that favours each. So those differences needn't be site preferences. The Ga prefers the site of Ge2 to that of Cu by 0.65 eV where the host is grown poorest in Ge, the site of Cu to that of Ge2 by 0.35 eV where it is poorest in Cu, and the site of Cu to that of Ge2 by 0.38 eV where it is poorest in Y. At saturation the heat on Cu is 0.10 eV, with chemical potentials, counted from the elements at 0 K, of −0.13 eV for Ga and −0.33 eV for Cu, in equilibrium with solid YCu₂Ge₂ from the Materials Project, solid Y₃Cu₂Ge₄ from Alexandria and solid Y₂Ga₃Ge from Alexandria. That heat depends on how stable solid Y₃Cu₂Ge₄ and solid Y₂Ga₃Ge really are, for which only a predicted structure was used. The higher the heat at saturation, the less dissolves.", "With the Ga on Ge2, relaxing moves the nearest atoms: 6 Cu by 0.01 Å inwards; 3 Y by 0.01 Å outwards. The Ga stays on the site, and as nearest neighbours has 6 Cu at 2.52 to 2.60 Å and 3 Y at 2.99 to 3.03 Å. By the cell's stress and the host's bulk modulus, each atom of Ga would swell the crystal by 0.7 Å³, or 4% of a mean atom's volume. This state has no moments, and no run started with one on the solute.", "On Ge1 the Ga would change the volume by +1.3 Å³, and has 2 Cu at 2.46 Å, 1 Ge at 2.51 Å and 2 Y at 2.93 Å. On Cu it would change the volume by +4.5 Å³, and has 1 Cu at 2.49 Å and 4 Ge at 2.53 to 2.68 Å. On Y2 it would change the volume by −3.2 Å³, and has 6 Cu at 2.88 to 3.03 Å, 8 Ge at 3.00 to 3.67 Å and 1 Y at 3.52 Å. On Y1 it would change the volume by −2.6 Å³, and has 6 Ge at 2.90 to 2.95 Å and 8 Cu at 3.45 Å.", "No site between the atoms was calculated. Each cell was relaxed again after the Ga had been pushed 0.3 Å off its place, so that no symmetry could hold it. That gained no more than 0.02 eV. A lower form may still have been missed. Zero-point motion and the entropy of vibrations are left out."]}, "run_times": {"this_property": ["Choice of a supercell: 3 s on 16 vCPUs (AMD EPYC).", "r²SCAN single point, 13 runs: from 53 s (55 atoms, 18 k-points, spin-polarised) to 4.5 min (55 atoms, 144 k-points) on 16 vCPUs, summing to 25 min.", "r²SCAN relaxation in a fixed cell, 15 runs (55 atoms, 18 k-points): from 20 s (4 steps) to 1.9 min (5 steps) on 16 vCPUs, summing to 16 min.", "Together these used 11 vCPU-hours.", "Its runs, timed or not, include those on the perfect crystal, but not any shared ones behind its elements' energies and its competing phases."]}}